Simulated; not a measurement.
{"material": "amorphous Si₇₉Ca₂₁ oxynitride with 18% N", "nominal_atomic_percent": {"Ca": 7.95, "N": 11.19, "O": 50.97, "Si": 29.9}, "how_its_cells_were_made": "The learned potential PET-MAD-S 1.6 cooled 6 melts of about 101 atoms (starting temperature 3900 to 4100 K) at 85 to 91 K/ps, with its pressure corrected to DFT's, to 45% of their starting temperature, and then to 300 K in a few ps. VASP, in r²SCAN+rVV10 without spin, then relaxed each glass's atoms and volume at 0 K. Springs kept the hot anions from pairing. So fast a quench leaves more disorder than a real glass has, and the composition may really crystallise or unmix.", "cell": "Number 5 of 6. One cell's values scatter about the glass's.", "atoms_in_the_cell": {"Ca": 8, "N": 10, "O": 49, "Si": 28}, "structure": {"method": "A learned potential's quench, last relaxed in r²SCAN+rVV10 by our DFT code.", "cubic_cell_side_angstrom": 10.965, "positions_angstrom": {"Ca": [[6.64, 1.29, 2.62], [0.65, 9.5, 6.33], [4.01, 3.93, 3.93], [6.68, 6.33, 3.45], [3.01, 2.99, 0.53], [7.2, 1.71, 9.77], [2.41, 0.43, 8.97], [6.58, 8.31, 8.75]], "N": [[4.96, 0.09, 6.41], [10.95, 10.6, 8.59], [2.21, 7.32, 6.53], [6.12, 4.72, 5.34], [5.08, 4.39, 8.04], [7.58, 8.27, 4.48], [6.79, 6.03, 9.64], [8.11, 1.23, 4.46], [10.02, 9.93, 4.59], [4.9, 1.58, 8.73]], "O": [[4.97, 5.35, 2.49], [9.13, 6.45, 10.95], [0.04, 8.37, 10.28], [5.14, 6.92, 6.79], [1.46, 4.67, 7.16], [2.78, 3.21, 8.97], [2.29, 4.07, 2.32], [5.76, 10.24, 3.76], [8.63, 4.01, 10.24], [10.76, 4.86, 3.11], [4.86, 4.46, 10.81], [1.46, 6.66, 2.16], [2.52, 7.34, 10.8], [9.98, 7.27, 3.88], [3.02, 9.65, 10.18], [8.85, 8.74, 9.42], [10.09, 6.52, 8.46], [0.77, 2.13, 7.85], [5.11, 8.33, 10.66], [9.66, 1.05, 6.65], [4.42, 10.25, 1.34], [10.08, 0.88, 2.56], [8.46, 5.12, 4.28], [8.03, 1.49, 0.84], [9.86, 10.71, 0.13], [3.6, 2.49, 6.51], [2.21, 0.15, 6.75], [1.8, 5.42, 4.49], [10.49, 2.37, 0.46], [3.91, 8.7, 8.18], [8.51, 3.36, 6.22], [5.23, 2.9, 1.83], [0.31, 4.01, 9.53], [6.64, 10.52, 8.72], [7.15, 4.93, 1.17], [4.12, 8.8, 5.36], [3.64, 5.06, 5.9], [6.38, 8.42, 2.04], [2.43, 0.88, 0.38], [3.87, 7.78, 2.0], [3.56, 0.47, 4.5], [4.12, 6.52, 9.24], [9.62, 8.03, 6.37], [7.12, 1.51, 7.15], [10.47, 5.64, 5.83], [8.11, 5.86, 6.82], [8.07, 10.33, 2.67], [1.9, 9.33, 1.54], [9.48, 2.0, 9.07]], "Si": [[10.44, 1.13, 8.03], [5.57, 4.42, 1.35], [9.23, 8.47, 4.76], [5.88, 0.56, 7.73], [1.31, 3.59, 8.3], [10.2, 9.77, 9.84], [7.88, 5.41, 10.7], [3.45, 0.9, 6.11], [9.59, 1.09, 1.04], [9.98, 5.7, 4.24], [9.78, 7.4, 9.81], [2.88, 10.36, 0.7], [3.76, 7.91, 6.73], [5.11, 5.29, 6.55], [7.03, 9.28, 3.32], [7.74, 4.67, 5.72], [5.25, 5.4, 9.45], [9.6, 6.5, 6.92], [8.3, 1.74, 6.03], [2.34, 7.75, 1.38], [9.19, 0.14, 3.73], [3.65, 8.05, 9.77], [4.21, 2.92, 8.05], [1.38, 5.23, 2.93], [2.14, 5.73, 6.07], [10.0, 3.17, 10.11], [4.68, 10.25, 4.96], [4.98, 8.7, 1.27]]}}, "density": {"method": "The volume that VASP's r²SCAN+rVV10 gave after the learned potential's quench.", "known_error": "It was 4% from the measured density (root mean square) in 45 oxide glasses and dense films.", "g_per_cm3": 2.56}, "thermal_conductivity": {"method": "Calculated by the harmonic theory of Allen and Feldman, in r²SCAN+rVV10 without spin, by our plane-wave PAW DFT code. That relaxed the cell's atoms again at its volume, to 0.003 eV/Å, and found its force constants by perturbation theory, at 500 eV and Γ. They were interpolated to 4×4×4 wavevectors, with the long-ranged forces of the Born charges. A mode's diffusivity sums its couplings to the others by the heat flux, and we gave that sum's delta function a Gaussian's standard deviation of 1.5 meV, which is four spacings of the lower half of the modes. The modes have Bose–Einstein statistics, and the structure is frozen at every temperature. Anharmonicity, the long free paths of sound waves, any electrons' heat and a film's interfaces are left out.", "known_error": "It usually reads low, and it failed its check on films. For about 55 bulk oxide glasses at room temperature, it gave a median 0.8 of the measured value, and 0.65 to 1.1 for eight in ten. About a quarter of those were measured as diffusivities, which we multiplied by our own heat capacities. For 19 oxide and nitride films the median was 0.8 too, but that range was 0.5 to 1.6, and it predicted the changes between one laboratory's films no better than assuming none. In–Zn and In–Ga–Zn oxides read 0.45 to 0.75, and no oxide of Hf or Zr could be checked. Other temperatures are nearly unchecked, and the cold values can be much lower still, as Si₃N₄'s was at 100 K.", "at_300_k_w_per_m_k": 0.796, "along_x_y_and_z_at_300_k_w_per_m_k": [0.702, 0.944, 0.742], "by_temperature_w_per_m_k": {"100 K": 0.386, "150 K": 0.544, "200 K": 0.654, "250 K": 0.735, "300 K": 0.796, "400 K": 0.881, "500 K": 0.934, "600 K": 0.969}}, "dielectric_response": {"method": "Perturbation theory in r²SCAN+rVV10 by our DFT code, on a shifted 2×2×2 mesh, with the ions' part from the harmonic modes at Γ. One soft mode can dominate that part in a cell.", "known_error": "These weren't themselves checked against measurements. In 356 oxide cells both constants were a median 2% above those of a method in VASP, whose static constant erred by about 25% against measured oxides. That one was 1.6 to 1.8 times too high for five of nine films with much La or Zr, and only 0.4 to 0.6 of the four highest measured constants, those of Nb₂O₅, SrTa₂O₆, LaLuO₃ and a bismuth borate.", "electronic_dielectric_constant": 2.6, "static_dielectric_constant": 6.37, "mean_born_charges_e": {"Ca": 2.35, "N": -2.02, "O": -1.73, "Si": 3.08}}, "run_times": ["r²SCAN+rVV10 relaxation, perturbation theory with a field and Allen–Feldman sums in our DFT code (95 atoms): 382 s on 16 vCPUs (AMD EPYC)."]}